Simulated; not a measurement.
{"formula": "MgSc2Nb3N6", "space_group": "C2/m", "property": "optical response and colour of a metal", "method": {"name": "r²SCAN", "program": "dft", "known_error": "In our tests on 21 metals, its reflectance near 633 nm missed the measured one by 4 percentage points in the median, but by 19 to 28 in copper, TiN and AuAl₂, and in an earlier test by 38 in VN."}, "notes": ["The spectrum is that of independent particles, without local fields or spin–orbit coupling. The free electrons' damping isn't calculated, but taken as 0.1 eV. The transitions between bands are smeared by 0.1 eV, and their lifetimes, which would smooth peaks and dips, are left out.", "The lowest plasmon is taken as the first energy at which ε₁ rises through zero with an ε₂ under 2, or under 5 if that zero is sharp. The strongest peak of energy loss can lie far higher."], "structure": {"cell": {"a": 13.756, "b": 3.101, "c": 6.273, "beta": 105.4}, "sites": [["Mg", "2a", 0, 0, 0], ["Sc", "4i", 0.3363, 0, 0.6736], ["Nb", "2c", 0, 0, 0.5], ["Nb", "4i", 0.3428, 0, 0.1846], ["N", "4i", 0.1694, 0, 0.0717], ["N", "4i", 0.1694, 0, 0.5816], ["N", "4i", 0.4998, 0, 0.2432]], "relaxed_in": "r²SCAN", "starting_structure": "a calculated one from the Alexandria database"}, "values": {"unscreened_plasma_energy_of_free_electrons_eV": 3.36, "least_unscreened_plasma_energy_over_polarisations_eV": 2.03, "polarisation_of_plasmon_and_onset": "in the direction in which the crystal conducts best", "lowest_plasmon_eV": 2.42, "interband_onset_eV": null, "width_of_clear_window_above_plasmon_eV": 0.0, "reflectance_percent": {"450 nm": 42, "550 nm": 51, "633 nm": 59, "650 nm": 59}, "permittivity_at_633_nm": {"ε1": -6.0, "ε2": 10}, "interband_ε2": {"0.5 eV": 32, "0.75 eV": 13, "1 eV": 18, "1.25 eV": 31, "1.5 eV": 29, "2 eV": 9.4, "3 eV": 6.7, "5 eV": 4.9}, "plasmonic_quality_−ε1/ε2_at_633_nm": 0.59, "colour_CIELAB": {"L*": 77, "a*": 6, "b*": 11, "C*": 12}, "sunlight_absorbed_by_an_opaque_piece_percent": 47, "daylight_through_a_10_nm_film_percent": 44, "width_of_hyperbolic_range_eV": 0.62, "absorption_of_a_small_sphere_in_water_um2_per_um3": {"400 to 700 nm": 26, "700 to 1350 nm": 4.7}, "mean_interband_ε2_from_800_to_2500_nm": 23}, "ground_state": {"method": "r²SCAN", "program": "dft", "energy_above_hull_meV_per_atom": 110, "magnetic_order": "none"}, "notes_on_the_results": {"notes": ["A reflectance is a flat surface's at normal incidence, and the colour is that of its mirror reflection in daylight. They and ε are means over polarisations. The film is free-standing, and the sunlight is AM1.5G. The sphere is far smaller than the wavelength, and a value for a range is a mean over photon energy.", "The crystal is so anisotropic that the film is calculated from the whole tensor of ε, and not from its mean. The film's value is the daylight that passes through flat grains which are much wider than the wavelength, averaged over all their orientations, for unpolarised light that falls face on. A single crystal 10 nm thick would pass 35 to 55%, depending on its orientation. A film whose grains are far smaller than its thickness would pass 43%, by Bruggeman's effective medium. We haven't tested either model of the grains against a measured film, and grains of a size between them can give a value outside both.", "The free electrons' plasma energy is 3.36 eV (4.7 along b, 2.7 along c and 2.0 perpendicular to the bc plane). The plasmon is given for light polarised in the direction in which the crystal conducts best. With the transitions between bands, the lowest plasmon lies at 2.42 eV, where that polarisation's ε₁ rises through zero and ε₂, with the free electrons' part, is 3.3. With such a loss a zero counts only if its width is under a fifth of its energy, and this one's width is 0.40 eV.", "Up to 8 eV, the mean ε₂ of the transitions between bands has local peaks of 36 at 1.4 eV and 9.5 at 2.7 eV. For light polarised in the direction in which the crystal conducts best, the ε₂ of the transitions between bands is already over 1 at 0.3 eV, the lowest energy that is looked at, so no onset is given. It is over 1 at the plasmon, so no clear window, in which it would stay under 1, opens there.", "At 633 nm, by axis, ε is −17 + 18i at 46° from a, −9.3 + 5.9i along b and 8.4 + 6.8i at 30° from c. Depending on the polarisation, the reflectance runs from 31 to 74%, a contrast of 42 points by the unrounded values.", "Between 0.5 and 5 eV, a small sphere of it in water absorbs with its most prominent peak at 3.28 eV, where its cross-section for each volume is 39 μm² per μm³ and ε is −0.94 + 4.2i for the polarisation that absorbs most. The sphere's plasmon needs ε₁ near −3.5 and a small ε₂.", "From 1.85 eV to 2.47 eV the crystal is hyperbolic: ε₁ is negative for one polarisation and positive for another, and in both larger in size than ε₂. The loss matters least at 2.08 eV, where ε is −6.4 + 4.4i along b and 9.0 + 7.3i at 30° from c. Its lower end is set by the positive ε₁, and just beyond it ε is 6.9 + 7.0i at 32° from c. Its upper end is set by the negative ε₁, and just beyond it ε is −6.8 + 6.8i at 50° from c."]}, "run_times": {"this_property": ["r²SCAN single point with independent-particle optics (12 atoms, 525 k-points, 121 bands, k·p interpolation between the k-points): 48 s on 16 vCPUs (Intel Xeon)."]}}